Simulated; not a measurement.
{"formula": "NaPbMnCl6", "space_group": "C2", "property": "magnetocrystalline anisotropy and orbital moments", "method": {"name": "r²SCAN with spin–orbit coupling, in the projected form, by second variation", "program": "dft", "known_error": "Our tests hardly cover such a crystal, and so don't give its error. r²SCAN has no unique form for spins that can tilt. On 60 random magnets with small cells, in the DFT code but with older PAW data and coarser k-meshes, the spin–orbit part in its multicollinear form, which we trust less, differed from the projected form's by a median of 21%, and had the other sign for 6. In the projected form, second variation came within 10% of self-consistent runs for 56 of the 58 of those that had both."}, "notes": ["The anisotropy field is 2K/M, the magnetic hardness is √(K/μ₀M²), and the bound on the energy product is for a coercivity as large as that field.", "With so heavy an element, second variation can be a third off a self-consistent result.", "None of the insulators with first-row d³ or high-spin d⁵ ions that we set against measurement had a measured anisotropy over 0.3 meV per magnetic atom. Where the calculated one was larger, PBE and r²SCAN have differed by as much as a factor of two or three.", "An element's sites are numbered as they come in the structure.", "The remaining notes are on the crystal's structure and ground state.", "In our tests on five chlorides and bromides, the gap in r²SCAN with a U was up to 1.5 eV too narrow.", "r²SCAN+U+rVV10 can choose the wrong magnetic order, or give one to a crystal that really has none."], "caution": "Some of these results are doubtful; see the notes after them.", "structure": {"cell": {"a": 6.725, "b": 11.396, "c": 6.081, "beta": 91.11}, "sites": [["Na", "2a", 0, 0, 0], ["Pb", "2b", 0, 0.3182, 0.5], ["Mn", "2a", 0, 0.6621, 0], ["Cl", "4c", 0.14, 0.809, 0.2234], ["Cl", "4c", 0.1498, 0.5201, 0.218], ["Cl", "4c", 0.1905, 0.1565, 0.2532]], "relaxed_in": "r²SCAN+U+rVV10 (U = 1.7 eV on Mn)", "starting_structure": "a calculated one from the Alexandria database"}, "values": {"anisotropy_constant_MJ_per_m3": 0.26, "anisotropy_energy_meV_per_magnetic_atom": 0.38, "easy_axis": "[1 0 −0.94]", "hard_axis": "[0.77 0 1]", "direction_is_clear_of_the_known_error": null, "anisotropy_field_T": 3.3, "magnetic_hardness_parameter": 2.85, "bound_on_the_energy_product_kJ_per_m3": 8, "spin_magnetisation_T": 0.2, "orbital_moments_μB": {"spins along [1 0 −0.94]": {"Mn": -0.006}, "spins along b": {"Mn": 0.004}}}, "ground_state": {"method": "r²SCAN+U+rVV10", "program": "dft", "energy_above_hull_meV_per_atom": 45, "magnetic_order": "ferromagnetic"}, "notes_on_the_results": {"notes": ["These values may be far off, even in sign, since it is an insulator whose Mn has 4 of one spin's d orbitals, and none of the other's, over 80% full.", "Spin–orbit coupling is added to the collinear state by second variation. In r²SCAN the spin moments within atomic spheres are Mn 3.68, Cl3 0.04 μB. This calculation leaves out the U, so its moments and gap differ from the ground state's. Without spin–orbit coupling, and on a rough k-mesh, the gap is about 0.6 eV.", "The easiest direction comes out as [1 0 −0.94]. Spins along b cost 0.377 meV per magnetic atom more, and along [0.77 0 1], the hardest, 0.465. The barrier between the first two is K = 0.259 MJ/m³.", "In meV per magnetic atom, the energy along b less that along [1 0 −0.94] is made of +0.370 from spin–orbit coupling in second variation and +0.007 from the dipolar fields between the atoms (without a sample's shape). Half the change in each element's spin–orbit energy is Na +0.000, Pb −0.011, Mn +0.454, Cl −0.073. That splits what two elements cause together equally between them, and would add up to the first part if second order were exact.", "Orbital moments are means over a site's atoms, projected on orthogonalised (Löwdin) atomic orbitals, in second variation, and positive where parallel to the atom's spin.", "The dipolar part is summed over the spin density of the run without spin–orbit coupling. It leaves out each atom's field on itself, taking an atom to be all the points that lie nearest to it. With touching spheres as the atoms, it would be +0.012 meV per magnetic atom, in place of +0.007.", "In its projected form, r²SCAN sees the spin density only along the direction that is being tested, so a tilt of the spins away from that direction has no exchange field.", "The finest k-mesh has 512 points, with a smearing of 0.05 eV. The directions are compared by their free energies at that smearing. The PAW data and the cutoff, of 528 eV, are the defaults of the DFT code.", "The anisotropy is for 0 K, and includes the dipolar energy. We haven't tested the orbital moments against measurements. The anisotropy belongs to the distorted crystal, and can be quite different in space group P312, with which the relaxation began.", "The remaining notes are on the crystal's structure and ground state.", "The crystal's relaxation began in space group P312 with 9 atoms in the primitive cell, and didn't keep that symmetry."]}, "run_times": {"this_property": ["r²SCAN single point (9 atoms, 64 k-points, spin-polarised): 18 s on 4 vCPUs (Intel Xeon).", "NumPy and SciPy, dipolar sum over the spin density: 6 s on 4 vCPUs (Intel Xeon).", "r²SCAN single point with force-theorem magnetic anisotropy, continued from the converged state, 2 runs (9 atoms, 64 k-points, spin-polarised): 38 s and 1.9 min (512-point k-mesh for the non-self-consistent bands) on 4 vCPUs (Intel Xeon).", "Together these used 12 vCPU-minutes."]}}